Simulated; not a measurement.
{"material": "amorphous Si₈₇N₁₃ at 2.555 g/cm³", "family": "covalent amorphous films", "design": {"base": "Si", "second": "N", "second_percent": 13, "third": null, "third_percent": 0, "fourth": null, "fourth_percent": 0, "packing": 105}, "nominal_atomic_percent": {"N": 13.0, "Si": 87.0}, "method": "One cell of this glass, which learned potentials quenched from the melt and DFT then relaxed. One cell's values scatter about the glass's. Springs hindered gas molecules from forming while it was hot, and where there is Si they also hinder any O from bonding to C or H. The density is an input. So fast a quench leaves far more dangling bonds than a real film has, and the composition may really crystallise or unmix. VASP then calculated the cells in r²SCAN+rVV10 at one k-point, without spin. A cell counts as relaxed if no force is over 0.15 eV/Å. A learned potential proposes how the ions follow a strain or a field, and directions in which it slides are pinned. That can leave one cell's modulus a fifth too high. The moduli are Voigt's averages, an upper bound. Neighbours are counted within 0.4 Å of the sum of their covalent radii but not across four-membered rings, and their means are over the atoms other than hydrogen. The mean bond length averages each kind of bond's median, and leaves out bonds to hydrogen. The formation energy is from the elements' crystals and molecules, whose runs had their own cutoff and k-meshes, with no correction. The electrons' responses are plain r²SCAN's. The spectrum is of independent electrons on a finer mesh, with the empty bands raised by HSE06's shift. The index is at 633 nm, from ε∞ in a finite field, with that spectrum's dispersion. A defect's absorption can pull a cell's index below √ε∞.", "check_against_measurements": {"summary": "Against measurements on deposited films, at their measured densities, this method's mean error, and its root-mean-square error in a change, were: Young's modulus 15% high and 31% (9 cases, and 4 with no value); index 31% high and 76% (10 cases, and 7 with no value); dielectric constant κ 4% low and 23% (13 cases, and 1 with no value). Over amorphous materials of all sorts, they were 1% high and 2% for 50 bond lengths, and 1% high and 13% for 53 coordination numbers. The index did no better than predicting no change. No formation energy or thermal conductivity was compared.", "properties": {"Young's modulus": {"bar": "missed, with an error in a change of 31%, against a bar of 22% and 143% for predicting no change", "least_change_taken_as_resolved": "37%"}, "dielectric constant κ": {"bar": "missed, with an error in a change of 23%, against a bar of 15% and 40% for predicting no change", "least_change_taken_as_resolved": "27%"}, "mean bond length": {"bar": "missed, with an error in a change of 2.7% among films, against a bar of 2% and 22% for predicting no change", "least_change_taken_as_resolved": "4%"}, "mean coordination number": {"bar": "missed, with an error in a change of 13% (15% among films), against a bar of 10% and 69% for predicting no change", "least_change_taken_as_resolved": "17%"}}, "failed": {"refractive index": "an error in a change of 76%, against a bar of 3.5% and 18% for predicting no change"}}, "atoms_in_the_cell": {"N": 14, "Si": 89}, "density_g_per_cm3": 2.555, "youngs_modulus_gpa": 138.228, "mean_coordination": 3.845, "mean_bond_length_angstrom": 2.22, "formation_energy_ev_per_atom": 0.013, "pressure_gpa": 2.421, "bulk_modulus_gpa": 95.424, "shear_modulus_gpa": 54.914, "failures": [], "structure_from_the_learned_potential": {"cubic_cell_side_angstrom": 12.055, "positions_angstrom": {"N": [[8.705, 10.56, 5.523], [10.699, 5.342, 3.044], [9.776, 11.903, 3.442], [10.773, 11.784, 6.794], [2.463, 6.294, 7.472], [10.533, 2.582, 3.676], [0.31, 10.949, 4.714], [8.026, 2.173, 2.816], [8.136, 11.998, 7.802], [1.13, 8.301, 8.698], [8.933, 9.381, 8.081], [10.814, 8.944, 6.099], [3.846, 7.76, 9.504], [8.638, 1.256, 5.452]], "Si": [[4.201, 11.221, 10.227], [1.451, 6.456, 6.006], [5.638, 7.638, 4.945], [1.494, 5.911, 11.105], [9.225, 1.461, 3.827], [2.039, 10.793, 4.527], [10.328, 4.21, 4.318], [9.785, 8.257, 9.095], [3.472, 11.83, 6.106], [2.711, 7.343, 2.451], [1.345, 2.683, 1.595], [2.441, 0.787, 0.884], [5.122, 8.329, 8.425], [11.055, 3.192, 7.797], [9.106, 11.962, 6.387], [1.291, 10.963, 0.164], [4.074, 1.964, 6.013], [9.433, 10.172, 0.479], [3.27, 0.019, 2.944], [4.537, 2.193, 3.709], [11.744, 10.407, 6.253], [6.507, 4.982, 1.788], [6.491, 1.344, 2.597], [9.922, 11.452, 10.647], [6.4, 6.364, 8.267], [8.345, 3.45, 1.598], [7.925, 7.572, 5.205], [8.054, 4.139, 10.036], [11.667, 10.211, 1.597], [11.636, 3.204, 10.211], [11.306, 7.271, 5.909], [10.324, 4.801, 1.423], [9.818, 1.663, 10.373], [1.519, 9.544, 7.501], [0.102, 11.089, 10.24], [8.111, 5.906, 6.791], [2.393, 3.091, 7.114], [2.608, 5.615, 4.014], [5.817, 2.237, 7.482], [4.422, 4.405, 0.733], [6.418, 0.866, 0.285], [4.284, 1.118, 11.445], [4.704, 10.427, 2.027], [2.463, 8.692, 5.501], [10.91, 7.021, 3.476], [6.992, 10.658, 0.76], [10.124, 6.307, 7.875], [3.277, 6.352, 0.431], [6.331, 5.597, 10.386], [8.422, 10.761, 8.982], [6.131, 10.314, 9.37], [7.859, 2.508, 6.379], [4.637, 5.575, 5.17], [3.842, 3.252, 10.683], [1.813, 2.731, 9.438], [6.828, 7.381, 1.776], [2.914, 11.218, 8.277], [6.563, 8.502, 11.769], [8.806, 8.247, 11.226], [3.132, 3.718, 2.611], [4.588, 9.062, 6.312], [0.075, 1.886, 3.38], [6.034, 4.222, 3.96], [11.823, 1.072, 7.187], [8.075, 4.358, 5.103], [11.977, 8.826, 9.829], [8.688, 10.541, 3.79], [6.38, 11.981, 7.664], [5.119, 4.117, 8.877], [4.285, 7.946, 11.198], [8.801, 8.168, 3.11], [9.096, 9.147, 6.377], [8.902, 2.699, 8.424], [8.054, 2.444, 11.625], [10.075, 6.445, 11.843], [0.806, 2.394, 5.562], [3.645, 5.024, 7.213], [5.605, 11.039, 5.638], [2.293, 7.061, 9.015], [0.471, 8.108, 2.07], [10.215, 5.098, 9.915], [0.055, 7.559, 11.845], [3.433, 9.956, 12.026], [4.874, 8.255, 2.85], [1.214, 0.546, 8.892], [11.903, 4.479, 6.065], [6.506, 11.216, 3.395], [11.51, 11.672, 3.368], [0.238, 4.133, 0.182]]}}, "structure_relaxed_by_dft": {"cubic_cell_side_angstrom": 12.055, "positions_angstrom": {"N": [[8.7, 10.55, 5.504], [10.749, 5.316, 3.062], [9.749, 11.891, 3.416], [10.77, 11.782, 6.774], [2.473, 6.294, 7.486], [10.539, 2.569, 3.697], [0.278, 10.904, 4.698], [8.03, 2.184, 2.798], [8.129, 11.974, 7.779], [1.157, 8.318, 8.729], [8.935, 9.365, 8.078], [10.792, 8.924, 6.111], [3.873, 7.714, 9.517], [8.605, 1.232, 5.425]], "Si": [[4.196, 11.228, 10.189], [1.452, 6.474, 6.01], [5.635, 7.696, 5.002], [1.524, 5.923, 11.121], [9.212, 1.455, 3.815], [2.006, 10.718, 4.478], [10.336, 4.196, 4.346], [9.793, 8.244, 9.105], [3.402, 11.907, 5.989], [2.714, 7.366, 2.497], [1.369, 2.695, 1.611], [2.471, 0.785, 0.924], [5.132, 8.325, 8.426], [11.011, 3.193, 7.759], [9.102, 11.953, 6.366], [1.301, 10.989, 0.166], [4.089, 2.009, 5.974], [9.457, 10.161, 0.483], [3.291, 12.055, 3.0], [4.614, 2.321, 3.712], [11.728, 10.384, 6.254], [6.541, 4.998, 1.769], [6.464, 1.393, 2.598], [9.922, 11.434, 10.63], [6.397, 6.371, 8.239], [8.37, 3.461, 1.588], [7.901, 7.569, 5.247], [7.981, 4.105, 10.013], [11.679, 10.211, 1.593], [11.604, 3.166, 10.189], [11.317, 7.258, 5.949], [10.363, 4.788, 1.434], [9.815, 1.635, 10.38], [1.507, 9.554, 7.507], [0.116, 11.085, 10.238], [8.122, 5.871, 6.798], [2.418, 3.118, 7.113], [2.621, 5.623, 4.036], [5.83, 2.238, 7.458], [4.432, 4.41, 0.739], [6.398, 0.914, 0.288], [4.26, 1.125, 11.422], [4.643, 10.371, 2.006], [2.469, 8.675, 5.535], [10.906, 7.003, 3.501], [6.989, 10.686, 0.761], [10.128, 6.267, 7.906], [3.293, 6.373, 0.476], [6.332, 5.638, 10.39], [8.409, 10.745, 8.965], [6.122, 10.321, 9.33], [7.889, 2.502, 6.375], [4.657, 5.633, 5.188], [3.84, 3.278, 10.68], [1.807, 2.705, 9.435], [6.829, 7.375, 1.784], [2.939, 11.23, 8.207], [6.558, 8.539, 11.798], [8.802, 8.243, 11.246], [3.146, 3.759, 2.621], [4.572, 9.111, 6.353], [0.082, 1.873, 3.381], [6.053, 4.304, 3.966], [11.824, 1.068, 7.161], [8.092, 4.34, 5.098], [11.971, 8.816, 9.849], [8.645, 10.534, 3.771], [6.37, 11.986, 7.624], [5.16, 4.108, 8.877], [4.306, 7.931, 11.211], [8.778, 8.129, 3.141], [9.075, 9.138, 6.373], [8.898, 2.674, 8.432], [8.055, 2.448, 11.624], [10.059, 6.434, 11.872], [0.865, 2.357, 5.538], [3.682, 5.045, 7.226], [5.53, 11.081, 5.618], [2.302, 7.059, 9.025], [0.472, 8.107, 2.106], [10.158, 5.061, 9.969], [0.045, 7.547, 11.881], [3.422, 9.944, 11.975], [4.89, 8.234, 2.88], [1.217, 0.519, 8.862], [11.946, 4.443, 6.052], [6.449, 11.267, 3.389], [11.492, 11.671, 3.36], [0.264, 4.116, 0.141]]}}, "run_times": ["melt and quenches on learned NEPs in LAMMPS, and an anneal on PET-MAD-S 1.6, 6 runs (97 to 104 atoms): 2,373 to 6,243 s each on 4 vCPUs (AMD EPYC, Intel Xeon).", "r²SCAN+rVV10 relaxation in VASP, 6 runs (97 to 104 atoms): 362 to 952 s each on 16 vCPUs (AMD EPYC, Intel Xeon).", "r²SCAN response to a field in VASP, with no result, 2 runs: 66 to 132 s each on 16 vCPUs (Intel Xeon).", "r²SCAN+rVV10 elastic constants in VASP, 6 runs (97 to 104 atoms): 795 to 2,028 s each on 16 vCPUs (AMD EPYC, Intel Xeon).", "HSE06 levels in VASP, 4 runs (97 to 104 atoms): 103 to 188 s each on 16 vCPUs (AMD EPYC, Intel Xeon).", "r²SCAN optical spectrum in VASP, 4 runs (97 to 104 atoms): 498 to 670 s each on 16 vCPUs (AMD EPYC, Intel Xeon).", "r²SCAN response to a field in VASP, 2 runs (97 atoms): 2,117 to 2,735 s each on 16 vCPUs (AMD EPYC).", "r²SCAN+rVV10 force constants in VASP, 2 runs (97 atoms): 480 to 900 s each on 16 vCPUs (AMD EPYC, Intel Xeon)."]}